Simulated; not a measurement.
{"formula": "SrFeF5", "space_group": "P2_1/c", "property": "magnetic ground state among collinear orders", "method": {"name": "r²SCAN+U (U = 2.5 eV on Fe)", "program": "dft", "known_error": "On oxides and halides with a U in our tests, it told rightly whether a magnet has a net moment or is an antiferromagnet in 158 of 184, missed measured ordered moments by 0.3 μB on average, and gave an order to 10 of 11 that really have none. Its competing phases and elements may have used any of our builds. Put on one zero, their energies agreed within 0.13 meV per atom in nine of ten, but about one magnetic run in fifty ended in another state."}, "notes": ["The moments are spins alone, and a site's is that within a sphere whose radius is about 0.4 of its atom's shortest bond.", "A label such as F1 counts that element's sites, in the structure's order.", "A crystal with this formula and space group has been made, but this one began from another, predicted structure, and needn't have the same arrangement of atoms.", "In our tests on five chlorides and bromides, the gap in r²SCAN with a U was up to 1.5 eV too narrow. We have tested no fluoride, whose gap may be several eV too narrow."], "caution": "Some of these results are doubtful; see the notes after them.", "values": {"magnetic_order": "antiferromagnetic", "kind_of_order_is_decided_in_this_method": true, "net_moment_μB_per_formula_unit": 0.0, "site_moments_μB": {"Fe": [4.03, -4.03], "F1": [0.07, -0.07], "F2": [0.08, -0.08], "F4": [0.12, -0.12], "F5": [0.12, -0.12]}, "list_of_orders": [{"order": "spins opposed in all of the Fe–Fe pairs at 3.93 Å, all at 5.67 Å and none at 5.71 Å", "energy_meV_per_magnetic_atom": -35}, {"order": "the ground state's order (spins opposed in all of the Fe–Fe pairs at 3.93 Å, none at 5.67 Å and all at 5.71 Å)", "energy_meV_per_magnetic_atom": -35}, {"order": "spins opposed in all of the Fe–Fe pairs at 3.93 Å, 1/3 at 5.67 Å and all at 5.71 Å", "energy_meV_per_magnetic_atom": -35}, {"order": "spins opposed in all of the Fe–Fe pairs at 3.93 Å, 2/3 at 5.67 Å and none at 5.71 Å", "energy_meV_per_magnetic_atom": -35}, {"order": "parallel spins", "energy_meV_per_magnetic_atom": 0}]}, "structure": {"cell": {"a": 5.674, "b": 10.514, "c": 7.843, "beta": 109.69}, "sites": [["Sr", "4e", 0.0309, 0.0198, 0.2565], ["Fe", "4e", 0.3883, 0.2461, 0.5979], ["F", "4e", 0.1036, 0.1276, 0.5514], ["F", "4e", 0.1483, 0.1159, 0.0083], ["F", "4e", 0.349, 0.2111, 0.337], ["F", "4e", 0.3411, 0.6434, 0.363], ["F", "4e", 0.4046, 0.6039, 0.8191]], "relaxed_in": "r²SCAN+U (U = 2.5 eV on Fe)", "starting_structure": "a guess, made by putting other elements into another crystal's structure, and relaxing or resizing it with learned potentials"}, "ground_state": {"method": "r²SCAN+U", "program": "dft", "energy_above_hull_meV_per_atom": 30}, "notes_on_the_results": {"notes": ["By their coarse meshes of k-points, the list's energies can be several meV off.", "The crystal lies 30 meV per atom above another structure of this formula, a measured one (COD 1525539) in space group P2_1/c too but with its atoms arranged differently.", "Spins are opposed in all of the Fe–Fe pairs at 3.92 Å and in none at 5.67 Å. The spins form alternating (1 1 −1) layers, 2.3 Å apart. The pairs that F bridges at over 140° are Fe–F–Fe at 3.92 Å (154°), all opposed.", "This is the lowest state found from 14 collinear starts. The list's distances and energies, per Fe, are from rougher runs with fewer k-points, on the structure relaxed from parallel spins. With the two compared states relaxed and with the full k-points, this state lies 36 meV per Fe below parallel spins. The list leaves out further states, from −17.9 up."]}}